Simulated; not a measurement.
{"material": "LaAl₀.₅Lu₀.₅O₃/NaTaO₃ on SrTiO₃(001)", "family": "junctions of perovskite oxides", "design": {"substrate": "SrTiO3", "face": "001", "first": "LaAl0.5Lu0.5O3", "second": "NaTaO3"}, "junction": "LaAl₀.₅Lu₀.₅O₃/NaTaO₃ on SrTiO₃(001)", "structure": "perovskite", "substrate": "SrTiO₃", "face": "(001)", "method": {"program": "dft", "version": "0.2.0 for most permittivities and relaxations of superlattices", "settings": "PAW at 520 eV. Each layer is relaxed in r²SCAN as a strained bulk crystal. Its band edges are those of a dielectric-dependent hybrid, which is PBE0 with its share of exact exchange set once to the inverse of the layer's electronic permittivity in r²SCAN. r²SCAN adds the shifts from a finer k-mesh and from spin–orbit coupling. The potentials at the atoms of an r²SCAN superlattice line up the two layers, whose middles are held while the interfaces relax, and the barriers are the mean of its two interfaces'."}, "check_against_measurements": {"summary": "The barrier for holes was compared with five measured junctions (Schafranek et al., 2011; Treske et al., 2015; Baniecki et al., 2017; Kim et al., 2019; Hoffmann et al., 2026), which are too few for a verdict. Two of the five are photoemission values that their authors think 0.3 and 0.4 eV too small, and two more junctions were left out since laboratories disagree. Its mean error was 0.58 eV in a value, more than the measured values' mean size of 0.34 eV, and 0.43 eV in a change between two junctions, which beats predicting no change (0.73 eV) only through one of the five. Two barriers calculated as 1.1 eV were measured as 0.16 and 0.30 eV, and one calculated as −0.54 eV as 0.15 eV. HSE06, which hadn't been chosen beforehand, did better on the same five, with 0.37 eV in a value and 0.16 eV in a change. The barrier for electrons did worse than predicting no change, with a mean error of 1.2 eV on six junctions, whose values were derived from valence offsets and gaps, or from tunnelling fits that their authors call underestimates (Kim et al., 2017 and 2019; Cho et al., 2021). Alloys and the gaps are unchecked.", "properties": {"barrier for holes": {"bar": "missed, with too few cases, an error in a change of 0.43 eV, against a bar of 0.35 and 0.73 for predicting no change, and an error in a value of 0.58 eV, against a bar of 0.17", "least_change_taken_as_resolved": "0.75 eV"}}, "failed": {"barrier for electrons": "an error in a change of 0.83 eV, against a bar of 0.13 and 0.27 for predicting no change"}}, "warnings": "An alloy is one small ordered cell, the interfaces are undoped, and the atoms don't vibrate. Whether a layer could be grown, or would relax its strain, separate or take another structure, is untested. Each bulk layer keeps a centre of inversion, so a ferroelectric is calculated unpolarised. The superlattice's free planes can polarise. In five junctions with a titanate, barring their moves in the plane changed the r²SCAN line-up by up to 0.05 eV. Relaxed in the DFT code's r²SCAN, eleven alloys' lattice constants lay from 0.1% below to 0.8% above the interpolated ones, so an alloy's strains can be out by that much. Two B cations in equal amounts are in rock-salt order, whose gap may be far from a random alloy's. The layers share an AO plane at one interface and a BO₂ plane at the other, and the barriers are the mean of the two. Those planes leave no charge even where the cations' valences differ, so any electron gas is left out.", "definitions": "The barrier for electrons is the second layer's conduction edge less the first's, and that for holes is the first's valence edge less the second's. Of the four methods, the last is the result, and the only one that the check against measurements speaks of. The substrate only sets the lattice in the plane. Strain is positive under tension, against a lattice that in an alloy is interpolated linearly between calculated ones.", "barriers_from_the_first_layer_into_the_second_eV": {"r²SCAN": {"electrons": -2.115, "holes": 0.562}, "HSE06": {"electrons": -2.466, "holes": 0.309}, "dielectric-dependent hybrid": {"electrons": -2.503, "holes": 0.234}, "that hybrid with spin–orbit coupling": {"electrons": -2.617, "holes": 0.411}}, "calculated_alignment": "staggered (type II)", "layers": [{"material": "LaAl₀.₅Lu₀.₅O₃", "is_an_ordered_model_of_an_alloy": true, "strains_along_the_cell_vectors_in_the_plane_percent": [-2.04, -2.04], "principal_strains_in_the_plane_percent": [-2.04, -2.04], "strain_along_the_growth_percent": 2.4, "mean_bonds_A": {"Al–O": 1.917, "Lu–O": 2.161}, "warning": "The spin–orbit shift of a valence edge with Lu 4f in it is r²SCAN's, and is too large. In LaLuO₃ the DFT code gives 0.21 eV in r²SCAN, and 0.04 eV in the hybrid itself.", "mean_B_O_B_angles_degrees": {"in the plane": 152.2, "across the plane": 154.2}, "electronic_permittivity_r2scan": 4.43, "share_of_exact_exchange": 0.226, "orbitals_of_the_edges_r2scan": {"valence": {"O 2p": 0.746, "Lu 4f": 0.22, "La 5p": 0.008, "La 5d": 0.016, "La 4f": 0.005}, "conduction": {"O 2s": 0.011, "O 2p": 0.025, "Lu 5d": 0.129, "La 5d": 0.22, "La 4f": 0.611}}, "gap_eV": {"r²SCAN": 4.718, "HSE06": 6.305, "dielectric-dependent hybrid": 6.821, "that hybrid with spin–orbit coupling": 6.658}, "structure_before_relaxing_A": {"symbols": ["O", "O", "O", "O", "O", "O", "O", "O", "O", "O", "O", "O", "Al", "Lu", "Lu", "Al", "La", "La", "La", "La"], "cell": [[5.524, 0.0, 0.0], [0.0, 5.524, 0.0], [0.0, 0.0, 8.073192]], "positions": [[1.2429, 1.5191, -0.201849], [4.0049, 1.2429, 0.201849], [1.5191, 4.2811, -0.201849], [4.2811, 4.0049, 0.201849], [0.276174, 0.0, 2.018298], [2.485826, 2.762, 2.018298], [1.2429, 1.5191, 4.238445], [4.0049, 1.2429, 3.834747], [1.5191, 4.2811, 4.238445], [4.2811, 4.0049, 3.834747], [-0.276174, 0.0, 6.054894], [3.038174, 2.762, 6.054894], [0.0, 0.0, 0.0], [2.762, 2.762, 0.0], [0.0, 0.0, 4.036596], [2.762, 2.762, 4.036596], [2.762, 0.0, 2.018298], [0.0, 2.762, 2.018298], [2.762, 0.0, 6.054894], [0.0, 2.762, 6.054894]]}, "structure_after_relaxing_A": {"symbols": ["O", "O", "O", "O", "O", "O", "O", "O", "O", "O", "O", "O", "Al", "Lu", "Lu", "Al", "La", "La", "La", "La"], "cell": [[5.524, 0.0, 0.0], [0.0, 5.524, 0.0], [0.13484, 0.0, 8.165471]], "positions": [[1.190714, 1.517611, 7.796451], [4.039779, 1.083532, 0.376689], [1.619061, 4.440468, 7.788782], [4.468126, 4.006389, 0.369021], [0.489544, 0.091267, 1.927756], [2.339876, 2.853267, 2.15498], [1.3452, 1.678468, 4.459425], [3.885294, 1.244389, 3.713715], [1.773546, 4.279611, 4.451756], [4.313641, 3.845532, 3.706047], [5.169296, -0.091267, 6.237716], [3.318964, 2.670733, 6.010491], [0.0, -0.0, -0.0], [2.762, 2.762, 0.0], [0.06742, 0.0, 4.082736], [2.82942, 2.762, 4.082736], [2.854968, -0.167083, 2.060161], [-0.025548, 2.594917, 2.022574], [2.803872, 0.167083, 6.10531], [0.160389, 2.929083, 6.142897]]}}, {"material": "NaTaO₃", "is_an_ordered_model_of_an_alloy": false, "strains_along_the_cell_vectors_in_the_plane_percent": [0.62, 0.62], "principal_strains_in_the_plane_percent": [0.62, 0.62], "strain_along_the_growth_percent": -0.06, "mean_bonds_A": {"Ta–O": 1.984}, "mean_B_O_B_angles_degrees": {"in the plane": 158.7, "across the plane": 157.6}, "electronic_permittivity_r2scan": 4.75, "share_of_exact_exchange": 0.211, "orbitals_of_the_edges_r2scan": {"valence": {"O 2p": 0.993}, "conduction": {"O 2p": 0.014, "Ta 5d": 0.986}}, "gap_eV": {"r²SCAN": 3.165, "HSE06": 4.148, "dielectric-dependent hybrid": 4.553, "that hybrid with spin–orbit coupling": 4.452}, "structure_before_relaxing_A": {"symbols": ["O", "O", "O", "O", "O", "O", "O", "O", "O", "O", "O", "O", "Ta", "Ta", "Ta", "Ta", "Na", "Na", "Na", "Na"], "cell": [[5.524, 0.0, 0.0], [0.0, 5.524, 0.0], [0.0, 0.0, 7.736289]], "positions": [[1.2429, 1.5191, -0.193383], [4.0049, 1.2429, 0.193383], [1.5191, 4.2811, -0.193383], [4.2811, 4.0049, 0.193383], [0.276234, 0.0, 1.934072], [2.485766, 2.762, 1.934072], [1.2429, 1.5191, 4.061527], [4.0049, 1.2429, 3.674761], [1.5191, 4.2811, 4.061527], [4.2811, 4.0049, 3.674761], [-0.276234, 0.0, 5.802216], [3.038234, 2.762, 5.802216], [0.0, 0.0, 0.0], [2.762, 2.762, 0.0], [0.0, 0.0, 3.868144], [2.762, 2.762, 3.868144], [2.762, 0.0, 1.934072], [0.0, 2.762, 1.934072], [2.762, 0.0, 5.802216], [0.0, 2.762, 5.802216]]}, "structure_after_relaxing_A": {"symbols": ["O", "O", "O", "O", "O", "O", "O", "O", "O", "O", "O", "O", "Ta", "Ta", "Ta", "Ta", "Na", "Na", "Na", "Na"], "cell": [[5.524, 0.0, 0.0], [0.0, 5.524, 0.0], [0.0, 0.0, 7.760217]], "positions": [[1.204579, 1.555827, 7.489258], [3.966579, 1.206173, 0.270959], [1.557421, 4.317827, 7.489258], [4.319421, 3.968173, 0.270959], [0.378922, 0.065236, 1.940054], [2.383078, 2.827236, 1.940054], [1.204579, 1.555827, 4.151068], [3.966579, 1.206173, 3.609149], [1.557421, 4.317827, 4.151068], [4.319421, 3.968173, 3.609149], [5.145078, -0.065236, 5.820163], [3.140922, 2.696764, 5.820163], [0.0, 0.0, 0.0], [2.762, 2.762, 0.0], [0.0, 0.0, 3.880108], [2.762, 2.762, 3.880108], [2.784828, -0.115817, 1.940054], [-0.022828, 2.646183, 1.940054], [2.739172, 0.115817, 5.820163], [0.022828, 2.877817, 5.820163]]}}], "superlattice": {"thicknesses_A": {"LaAl₀.₅Lu₀.₅O₃": 22.5, "NaTaO₃": 25.2}, "atoms_held": [1, 3, 6, 8, 11, 14, 17, 20, 23, 26, 29, 31, 34, 36, 39, 42, 45, 48, 51, 53, 56, 59, 63, 66, 70, 73, 76, 79, 82, 85, 89, 92, 95, 98, 102, 105, 108, 111, 115, 118], "structure_before_relaxing_A": {"symbols": ["O", "O", "O", "O", "O", "O", "O", "O", "O", "O", "O", "O", "O", "O", "O", "O", "O", "O", "O", "O", "O", "O", "O", "O", "O", "O", "O", "O", "O", "O", "O", "O", "O", "Al", "Al", "Al", "Lu", "Lu", "Lu", "Lu", "Lu", "Al", "Al", "Al", "La", "La", "La", "La", "La", "La", "La", "La", "La", "La", "La", "O", "O", "O", "O", "O", "O", "O", "O", "O", "O", "O", "O", "O", "O", "O", "O", "O", "O", "O", "O", "O", "O", "O", "O", "O", "O", "O", "O", "O", "O", "O", "O", "O", "O", "O", "O", "O", "O", "O", "Ta", "Ta", "Ta", "Ta", "Ta", "Ta", "Ta", "Ta", "Ta", "Ta", "Ta", "Ta", "Ta", "Na", "Na", "Na", "Na", "Na", "Na", "Na", "Na", "Na", "Na", "Na", "Na", "Na"], "cell": [[5.524, 0.0, 0.0], [0.0, 5.524, 0.0], [0.37081, 0.0, 47.67575]], "positions": [[1.426684, 1.517611, 47.30673], [1.190714, 1.517611, 7.796451], [1.325554, 1.517611, 15.961922], [4.174619, 1.083532, 8.54216], [4.309459, 1.083532, 16.707631], [1.855031, 4.440468, 47.299061], [1.619061, 4.440468, 7.788782], [1.753901, 4.440468, 15.954253], [4.602966, 4.006389, 8.534492], [4.737806, 4.006389, 16.699963], [0.489544, 0.091267, 1.927756], [0.624384, 0.091267, 10.093227], [0.759224, 0.091267, 18.258698], [2.339876, 2.853267, 2.15498], [2.474716, 2.853267, 10.320451], [2.609556, 2.853267, 18.485922], [1.3452, 1.678468, 4.459425], [1.48004, 1.678468, 12.624896], [1.61488, 1.678468, 20.790367], [3.885294, 1.244389, 3.713715], [4.020134, 1.244389, 11.879186], [4.154974, 1.244389, 20.044657], [1.773546, 4.279611, 4.451756], [1.908386, 4.279611, 12.617227], [2.043226, 4.279611, 20.782698], [4.313641, 3.845532, 3.706047], [4.448481, 3.845532, 11.871518], [4.583321, 3.845532, 20.036989], [5.169296, 5.432733, 6.237716], [5.304136, 5.432733, 14.403187], [3.318964, 2.670733, 6.010491], [3.453804, 2.670733, 14.175962], [3.588644, 2.670733, 22.341433], [-0.0, 0.0, -0.0], [0.13484, 0.0, 8.165471], [0.26968, 0.0, 16.330942], [2.89684, 2.762, 8.165471], [3.03168, 2.762, 16.330942], [0.06742, 0.0, 4.082736], [0.20226, 0.0, 12.248207], [0.3371, 0.0, 20.413678], [2.82942, 2.762, 4.082736], [2.96426, 2.762, 12.248207], [3.0991, 2.762, 20.413678], [2.854968, 5.356917, 2.060161], [2.989808, 5.356917, 10.225632], [3.124648, 5.356917, 18.391103], [5.498452, 2.594917, 2.022574], [0.109292, 2.594917, 10.188045], [0.244132, 2.594917, 18.353516], [2.803872, 0.167083, 6.10531], [2.938712, 0.167083, 14.270781], [0.160389, 2.929083, 6.142897], [0.295229, 2.929083, 14.308368], [0.430069, 2.929083, 22.473839], [1.575389, 1.555827, 24.124141], [1.575389, 1.555827, 31.884358], [1.575389, 1.555827, 39.644575], [4.337389, 1.206173, 24.666059], [4.337389, 1.206173, 32.426276], [4.337389, 1.206173, 40.186493], [3.966579, 1.206173, 0.270959], [1.928231, 4.317827, 24.124141], [1.928231, 4.317827, 31.884358], [1.928231, 4.317827, 39.644575], [4.690231, 3.968173, 24.666059], [4.690231, 3.968173, 32.426276], [4.690231, 3.968173, 40.186493], [4.319421, 3.968173, 0.270959], [0.749732, 0.065236, 26.335154], [0.749732, 0.065236, 34.095371], [0.749732, 0.065236, 41.855588], [2.753888, 2.827236, 26.335154], [2.753888, 2.827236, 34.095371], [2.753888, 2.827236, 41.855588], [1.575389, 1.555827, 28.546168], [1.575389, 1.555827, 36.306385], [1.575389, 1.555827, 44.066602], [4.337389, 1.206173, 28.004249], [4.337389, 1.206173, 35.764466], [4.337389, 1.206173, 43.524683], [1.928231, 4.317827, 28.546168], [1.928231, 4.317827, 36.306385], [1.928231, 4.317827, 44.066602], [4.690231, 3.968173, 28.004249], [4.690231, 3.968173, 35.764466], [4.690231, 3.968173, 43.524683], [5.515888, 5.458764, 22.455046], [5.515888, 5.458764, 30.215263], [5.515888, 5.458764, 37.97548], [5.515888, 5.458764, 45.735697], [3.511732, 2.696764, 30.215263], [3.511732, 2.696764, 37.97548], [3.511732, 2.696764, 45.735697], [0.37081, 0.0, 24.3951], [0.37081, 0.0, 32.155317], [0.37081, 0.0, 39.915534], [3.13281, 2.762, 24.3951], [3.13281, 2.762, 32.155317], [3.13281, 2.762, 39.915534], [2.762, 2.762, 0.0], [0.37081, 0.0, 28.275208], [0.37081, 0.0, 36.035425], [0.37081, 0.0, 43.795642], [3.13281, 2.762, 28.275208], [3.13281, 2.762, 36.035425], [3.13281, 2.762, 43.795642], [3.155638, 5.408183, 26.335154], [3.155638, 5.408183, 34.095371], [3.155638, 5.408183, 41.855588], [0.347982, 2.646183, 26.335154], [0.347982, 2.646183, 34.095371], [0.347982, 2.646183, 41.855588], [3.109982, 0.115817, 22.455046], [3.109982, 0.115817, 30.215263], [3.109982, 0.115817, 37.97548], [3.109982, 0.115817, 45.735697], [0.393638, 2.877817, 30.215263], [0.393638, 2.877817, 37.97548], [0.393638, 2.877817, 45.735697]]}, "structure_after_relaxing_A": {"symbols": ["O", "O", "O", "O", "O", "O", "O", "O", "O", "O", "O", "O", "O", "O", "O", "O", "O", "O", "O", "O", "O", "O", "O", "O", "O", "O", "O", "O", "O", "O", "O", "O", "O", "Al", "Al", "Al", "Lu", "Lu", "Lu", "Lu", "Lu", "Al", "Al", "Al", "La", "La", "La", "La", "La", "La", "La", "La", "La", "La", "La", "O", "O", "O", "O", "O", "O", "O", "O", "O", "O", "O", "O", "O", "O", "O", "O", "O", "O", "O", "O", "O", "O", "O", "O", "O", "O", "O", "O", "O", "O", "O", "O", "O", "O", "O", "O", "O", "O", "O", "Ta", "Ta", "Ta", "Ta", "Ta", "Ta", "Ta", "Ta", "Ta", "Ta", "Ta", "Ta", "Ta", "Na", "Na", "Na", "Na", "Na", "Na", "Na", "Na", "Na", "Na", "Na", "Na", "Na"], "cell": [[5.524, 0.0, 0.0], [0.0, 5.524, 0.0], [0.37081, 0.0, 47.67575]], "positions": [[1.744483, 1.356259, 47.567774], [1.190714, 1.517611, 7.796451], [1.318885, 1.520595, 15.963279], [4.174619, 1.083532, 8.54216], [4.300579, 1.077373, 16.706194], [1.779195, 4.143751, 47.56088], [1.619061, 4.440468, 7.788782], [1.750817, 4.439707, 15.932873], [4.602966, 4.006389, 8.534492], [4.739166, 4.002746, 16.68444], [0.383483, 0.00653, 1.910891], [0.624384, 0.091267, 10.093227], [0.753129, 0.070753, 18.240583], [2.423368, 2.799473, 2.043742], [2.474716, 2.853267, 10.320451], [2.633103, 2.867867, 18.452695], [1.314778, 1.713251, 4.386171], [1.48004, 1.678468, 12.624896], [1.602533, 1.672961, 20.659767], [3.845314, 1.222847, 3.717312], [4.020134, 1.244389, 11.879186], [4.200368, 1.292035, 20.001155], [1.788569, 4.298025, 4.365119], [1.908386, 4.279611, 12.617227], [1.984176, 4.20091, 20.749137], [4.330644, 3.817742, 3.703576], [4.448481, 3.845532, 11.871518], [4.578917, 3.82435, 20.102287], [5.170397, 5.429558, 6.221275], [5.304136, 5.432733, 14.403187], [3.295194, 2.67433, 5.995606], [3.453804, 2.670733, 14.175962], [3.520834, 2.613557, 22.487759], [0.029205, -0.032321, -0.002543], [0.13484, 0.0, 8.165471], [0.265664, -0.003817, 16.325855], [2.89684, 2.762, 8.165471], [3.033133, 2.767035, 16.320021], [0.041546, 0.011759, 4.055583], [0.20226, 0.0, 12.248207], [0.350729, -0.013151, 20.390616], [2.843328, 2.763696, 4.065996], [2.96426, 2.762, 12.248207], [3.067469, 2.748842, 20.329942], [2.804973, 5.422559, 1.993016], [2.989808, 5.356917, 10.225632], [3.122285, 5.374522, 18.41543], [5.519144, 2.682593, 1.972351], [0.109292, 2.594917, 10.188045], [0.244688, 2.593055, 18.339671], [2.793949, 0.162279, 6.081486], [2.938712, 0.167083, 14.270781], [0.156197, 2.929678, 6.128041], [0.295229, 2.929083, 14.308368], [0.442671, 2.886851, 22.246533], [1.527678, 1.566967, 24.134567], [1.575389, 1.555827, 31.884358], [1.57444, 1.559197, 39.667335], [4.314295, 1.161435, 24.763788], [4.337389, 1.206173, 32.426276], [4.326082, 1.200241, 40.190109], [4.150551, 1.315905, 0.38601], [1.900571, 4.26955, 24.058105], [1.928231, 4.317827, 31.884358], [1.93469, 4.316687, 39.668774], [4.743924, 3.881766, 24.654276], [4.690231, 3.968173, 32.426276], [4.692762, 3.954723, 40.191141], [4.203552, 4.098398, 0.379397], [0.783926, 0.031381, 26.35464], [0.749732, 0.065236, 34.095371], [0.713781, 0.059857, 41.890097], [2.747605, 2.860909, 26.34173], [2.753888, 2.827236, 34.095371], [2.774236, 2.819543, 41.875015], [1.576602, 1.552761, 28.542009], [1.575389, 1.555827, 36.306385], [1.581441, 1.560388, 44.096031], [4.347768, 1.209203, 27.996864], [4.337389, 1.206173, 35.764466], [4.329647, 1.190742, 43.600972], [1.928906, 4.314853, 28.57372], [1.928231, 4.317827, 36.306385], [1.944043, 4.310481, 44.093445], [4.689309, 3.971126, 28.008266], [4.690231, 3.968173, 35.764466], [4.700121, 3.953215, 43.597574], [5.454866, 5.490964, 22.543418], [5.506292, 5.460414, 30.217723], [5.515888, 5.458764, 37.97548], [5.588766, 5.470029, 45.829868], [3.514618, 2.688009, 30.214468], [3.511732, 2.696764, 37.97548], [3.518657, 2.709368, 45.774596], [0.353535, 0.000539, 24.430734], [0.37081, 0.0, 32.155317], [0.370888, -0.000477, 39.971326], [3.169031, 2.74175, 24.37894], [3.13281, 2.762, 32.155317], [3.136237, 2.761917, 39.898626], [2.739468, 2.727473, -0.050032], [0.372489, -0.012342, 28.294538], [0.37081, 0.0, 36.035425], [0.366761, -0.007589, 43.938117], [3.131174, 2.754296, 28.272648], [3.13281, 2.762, 36.035425], [3.131923, 2.754033, 43.769601], [3.144617, 5.380064, 26.410662], [3.155638, 5.408183, 34.095371], [3.148196, 5.419518, 41.885325], [0.361764, 2.628378, 26.399485], [0.347982, 2.646183, 34.095371], [0.353567, 2.643091, 41.88564], [3.091156, 0.142204, 22.203225], [3.110165, 0.117963, 30.235719], [3.109982, 0.115817, 37.97548], [3.124823, 0.044105, 45.776614], [0.394315, 2.872223, 30.229249], [0.393638, 2.877817, 37.97548], [0.395454, 2.847116, 45.774287]]}}, "run_times": ["r²SCAN relaxation of a strained layer in the DFT code, 4 runs (20 atoms): 19 to 78 s each on 16 vCPUs (AMD EPYC).", "r²SCAN bands and permittivity of a strained layer in the DFT code, 2 runs (20 atoms): 45 to 107 s each on 16 vCPUs (AMD EPYC).", "r²SCAN, HSE06, dielectric-dependent hybrid and spin–orbit levels of a strained layer in the DFT code, 2 runs (20 atoms): 133 to 265 s each on 16 vCPUs (AMD EPYC, Intel Xeon).", "r²SCAN relaxation of the superlattice (120 atoms): 392 s on 16 vCPUs (Intel Xeon)."]}